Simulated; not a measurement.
{"formula": "La10Bi3Sb3", "space_group": "P-62m", "property": "orbital make-up of the electronic states", "method": {"name": "r²SCAN+rVV10, with Löwdin's projections of the states", "program": "our DFT code", "known_error": "In our tests on 61 crystals, our DFT code and VASP agreed within 0.05 eV on a centre and 1 point on a share nine times in ten, but another choice of orbitals often changes a share by 10 to 60% of itself, and typically moves a centre by 0.1 eV, or by 0.3 for an early metal's d and 0.7 for a metal's p."}, "notes": ["Our DFT code projects the states on free atoms' orbitals, made orthogonal by Löwdin's method, and our own script averages over energy, so counts and shares are approximate.", "A shell's centre is the mean energy of the middle 80% of its filled states, over all its element's atoms, and its marks are the means around their 10% and 90% points. Its count includes its share of the bonds, so a formally empty shell has one too.", "Energies are from the Fermi level, and states are counted down to −12 eV, or −17 for La 5d, Bi 6s, Bi 6p, Sb 5s and Sb 5p. A shell may have gaps between its marks, so its centre is a mean and needn't be a level. Weight in a distant band can pull a mark far out, and the centre too.", "Densities of states are of both spins, and are converged to about 5%, except beside narrow peaks and in dips. Those at the Fermi level are averaged over about 0.1 eV, so beside a steep edge they take in its tail.", "The rest of the states lies in shells that aren't named, such as most elements' outer s, or in no orbital, as between the atoms. Most metals' empty p shells aren't projected on, so their neighbours' counts and shares take in part of that weight.", "The d shell of La is wide enough to take in part of the neighbours' states, so its weight in the filled states and at the Fermi level can be too high.", "The f shell of La is empty in the free atom, so its count is mixed in from other states, and its weight in the filled states and at the Fermi level depends much on the projection.", "These states are calculated without spin–orbit coupling, which would split Bi 6p and Sb 5p."], "caution": "The crystal's structure or ground state is in some doubt; see the notes after the results.", "structure": {"cell": {"a": 9.614, "c": 6.67}, "sites": [["La", "3f", 0.2545, 0, 0], ["La", "3g", 0.7471, 0, 0.5], ["La", "4h", "1/3", "2/3", 0.2561], ["Bi", "3f", 0.6155, 0, 0], ["Sb", "3g", 0.3832, 0, 0.5]], "relaxed_in": "r²SCAN+rVV10", "starting_structure": "a calculated one from the Alexandria database"}, "values": {"filled_shells": {"La 5d": {"electrons_per_atom": 2.2, "centre_eV": -1.64, "lower_mark_eV": null, "upper_mark_eV": -0.2}, "La 4f": {"electrons_per_atom": 0.1, "centre_eV": -1.57, "lower_mark_eV": -3.9, "upper_mark_eV": -0.2}, "Bi 6s": {"electrons_per_atom": 1.6, "centre_eV": -10.94, "lower_mark_eV": -11.1, "upper_mark_eV": -10.5}, "Bi 6p": {"electrons_per_atom": 3.5, "centre_eV": -2.52, "lower_mark_eV": -3.6, "upper_mark_eV": -1.6}, "Sb 5s": {"electrons_per_atom": 1.5, "centre_eV": -9.28, "lower_mark_eV": -9.5, "upper_mark_eV": -8.8}, "Sb 5p": {"electrons_per_atom": 3.6, "centre_eV": -2.58, "lower_mark_eV": -3.6, "upper_mark_eV": -1.6}}, "states_at_the_fermi_level_per_eV_per_atom": 0.66, "mean_states_per_eV_per_atom_in_ranges_from_the_fermi_level": {"−1.5 to 0 eV": 0.53, "−0.3 to 0 eV": 0.95, "0 to 0.3 eV": 0.79, "0 to 1.5 eV": 1.17}, "shares_at_the_fermi_level_percent": {"La 5d": 82, "La 4f": 7, "Bi 6p": 2, "Sb 5p": 2, "the rest": 6}, "states_at_the_fermi_level_per_eV_per_atom_of_its_element": {"La 5d": 0.86, "La 4f": 0.075, "Bi 6s": 0.006, "Bi 6p": 0.076, "Sb 5s": 0.005, "Sb 5p": 0.065}}, "ground_state": {"method": "r²SCAN+rVV10", "program": "our DFT code", "energy_above_hull_meV_per_atom": 16, "magnetic_order": "ferromagnetic", "kind_of_order_is_decided_in_this_method": false}, "notes_on_the_results": {"notes": ["Part of La 5d lies far down, among the s bands, which pull its lower mark down to −5.4 eV, so that isn't given as a value.", "Within 1.5 eV of the Fermi level the density of states, per eV and atom and averaged over about 0.1 eV, is highest (2.95) at the upper end of that range. Within 1.5 eV of the Fermi level it is lowest (0.031) at −1.15 eV.", "The remaining notes are on the crystal's structure and ground state.", "The magnetic order is undecided, since the lowest states are too close to rank with confidence. DFT often gives a metal weak moments that the real one lacks, so this one's may not be real."]}, "run_times": {"this_property": ["Our DFT code, r²SCAN+rVV10 single point with density of states (16 atoms, 150 k-points, 640-point k-mesh for the density of states, spin-polarised): 4.1 min on 16 vCPUs (AMD EPYC)."]}}